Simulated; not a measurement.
{"formula": "PdPtAuSn", "space_group": "I-4m2", "property": "Mössbauer parameters", "of": {"nucleus": "197Au"}, "method": {"name": "r²SCAN", "program": "dft", "known_error": "Those of linear gold(I) were 11 to 38% too small, and those of square-planar gold(III) up to 1.9 mm/s off, most of all where the measured one is near zero."}, "notes": ["Spin–orbit coupling is left out, which can move the gradients at and beside Pt, Au and Sn. In our tests it moved some heavy elements' by next to nothing, and Bi's in Bi₂Se₃ by over half."], "values": {"sites": {"Au": {"isomer_shift_mm_per_s": null, "quadrupole_splitting_mm_per_s": -1.26, "Vzz_1e21_V_per_m2": -11.9, "asymmetry": 0, "Vzz_axis": "along c"}}}, "structure": {"cell": {"a": 4.19, "c": 7.705}, "sites": [["Pd", "2a", 0, 0, 0], ["Pt", "2b", 0, 0, 0.5], ["Au", "2c", 0, 0.5, 0.25], ["Sn", "2d", 0, 0.5, 0.75]], "relaxed_in": "r²SCAN", "starting_structure": "a calculated one from the Alexandria database"}, "ground_state": {"method": "r²SCAN", "program": "dft", "energy_above_hull_meV_per_atom": 99, "magnetic_order": "none"}, "notes_on_the_results": {"notes": ["The parameters are for atoms at rest. Velocities are for the γ ray of 77.3 keV. The splitting has the sign of eQVzz, for the ground level's tabulated quadrupole moment Q of +547 mb (Stone, IAEA, INDC(NDS)-0833, 2021).", "At Au the isomer shift comes out as +0.04 mm/s.", "By Löwdin's projections in the DFT code, Au's d orbitals hold 9.70 electrons, and dxy + dx²−y² − (dxz + dyz)/2 − dz² is −0.03, with z along the axis of Vzz. These counts move charge from anions to cations, so they compare only between sites with like neighbours, and to about 0.03 electron. A positive imbalance makes Vzz more positive, but uneven p orbitals, which aren't counted, often outweigh it.", "The isomer shift is against a source in Pt, from the density at the nucleus by a straight line that is fitted to the measured shifts of 12 sites. It misses those by nearly a fifth of their range, so the shift isn't given as a value."]}, "run_times": {"this_property": ["r²SCAN single point with electric field gradients (4 atoms, 16,000 k-points): 2.2 min on 4 vCPUs (Intel Xeon).", "r²SCAN single point with electric field gradients on a coarser k-mesh as a check (4 atoms, 6,400 k-points): 60 s on 4 vCPUs (Intel Xeon).", "r²SCAN single point (4 atoms, 3,456 k-points): 75 s on 4 vCPUs (Intel Xeon).", "Together these used 18 vCPU-minutes."]}}